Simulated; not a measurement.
{"formula": "LuAg(SO4)2", "space_group": "P2_1/m", "property": "spin–orbit splittings at the band edges", "method": {"name": "r²SCAN with spin–orbit coupling", "program": "dft", "known_error": "In our tests on 11 semiconductors with no atom heavier than tellurium, r²SCAN's split-off energies were typically 5% under the measured ones (in Carrier and Wei, arXiv:cond-mat/0403409), while its gaps are usually too narrow, and its spin splittings have had only one test against measurement (Sakano et al., arXiv:1205.3005)."}, "notes": ["The bands, and so the gap, were made self-consistent with spin–orbit coupling, with no atom moved.", "The crystal has an inversion, which with time reversal keeps every level twofold, so no band's spins are split.", "r²SCAN puts lutetium's filled 4f level too high, so it may form the valence top here or mix into it, where a real crystal's doesn't.", "Coordinates of k are in the reciprocal axes of the conventional cell.", "The remaining notes are on the crystal's structure and ground state.", "r²SCAN puts Cu's and Ag's filled d levels too high, so such a compound's gap is typically 0.8 to 1.5 eV too narrow, and can close."], "structure": {"cell": {"a": 4.694, "b": 6.719, "c": 10.051, "beta": 96.07}, "sites": [["Ag", "2e", 0.1215, 0.25, 0.376], ["Lu", "2e", 0.1426, 0.25, 0.8341], ["S", "2e", 0.6334, 0.25, 0.0719], ["S", "2e", 0.6635, 0.25, 0.6167], ["O", "2e", 0.3167, 0.25, 0.0544], ["O", "2e", 0.3634, 0.25, 0.6491], ["O", "2e", 0.6664, 0.25, 0.472], ["O", "2e", 0.7246, 0.25, 0.9336], ["O", "4f", 0.1793, 0.5769, 0.3169], ["O", "4f", 0.2572, 0.5725, 0.8543]], "relaxed_in": "r²SCAN", "starting_structure": "a guess, made by putting other elements into another crystal's structure, and relaxing or resizing it with learned potentials"}, "values": {"r²SCAN_gap_without_the_coupling_eV": 3.65, "r²SCAN_gap_with_the_coupling_eV": 3.6, "valence_top_at": "near k = (0.5, 0.46, −0.5)", "conduction_bottom_at": "Γ", "valence_spin_splitting_meV": 0, "valence_spin_splitting_coefficient_α_eV_Å": 0, "conduction_spin_splitting_meV": 0, "conduction_spin_splitting_coefficient_α_eV_Å": 0}, "ground_state": {"method": "r²SCAN", "program": "dft", "energy_above_hull_meV_per_atom": 0, "magnetic_order": "none"}, "notes_on_the_results": {"notes": ["Without the coupling, neither edge is a threefold level that lies clear of the other bands, so no split-off energy is given."]}, "run_times": {"this_property": ["r²SCAN+SOC single point with band energies (24 atoms, 30 k-points, with a search for the band edges over many further k-points): 33 s on 16 vCPUs (Intel Xeon)."]}}